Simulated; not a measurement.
{"step": "CH2CHO* → CHCHO* + H*", "face": "W(110)", "about": "Part of a network of reactions for the thermal atomic layer deposition of W on itself. The slab was cut from the crystal at rev-vdW-DF2's lattice (a = 3.172 Å), and is 6.7 Å thick, with its lowest 50% of atoms held. In rev-vdW-DF2's tests of this slab with Cl, CO and an adatom, a finer k-mesh than the energies' moved an energy of adsorption by up to 0.04 eV (2.1%), a wider cell (where the site was the same) by 0.010 eV (0.5%), and more held layers by 0.02 eV (0.8%), where the percentages are of those energies' mean size.", "method": "Plane-wave PAW DFT in our DFT code. rev-vdW-DF2 made the structures and vibrations, from starts that learned potentials proposed, and r²SCAN+rVV10, optB88-vdW and RPBE are single points on those structures. optB88-vdW is close kin to rev-vdW-DF2, so their agreement shows little, and RPBE has no dispersion, so it binds large fragments too weakly. A star marks what is adsorbed. Each fragment is alone in its cell on a clean face, where a film that grows is crowded and rough. Energies are electronic, with no zero-point energy unless they say so. The slab is W64, with its lowest 32 atoms held, in a cell of 1.14 nm² by 22.5 Å, with a dipole correction. Its k-mesh is 3×3 for structures and 3×3 for energies, which are extrapolated from a Gaussian smearing of 0.2 eV. Each energy had a search for lower electronic states. rev-vdW-DF2's also tested for a magnet, and the other methods have spin only where it found one. Wavenumbers are with the slab held still, so by the reduced mass the stretch of a bond to one of its atoms is too low, by up to about half where that atom is much the lighter. Reactants and products are each at their lowest found, and apart, from runs that aren't among those timed here. Atoms count as bonded within 1.22 times the sum of their covalent radii plus 0.1 Å, and hollows of different stacking aren't told apart.", "search": "The learned potential PET-MAD began 18 scans and 40 guesses with the bonds half made, and refined the lowest, which it also tried at 24 other places. Another learned potential climbed from 32 copies of the lowest tops. DFT tried 3 of the lowest paths, and a lower one may exist. Moves between sites and conformers are taken to be faster than the step. One calculator jumped between all these structures, which is the likely cause of any warning on its trajectory's energy.", "known_errors": ["Against 15 barriers of small molecules on Ru, Rh, Ir and NiAl, derived from measurements (three are those of functionals that match molecular beams, one of them RPBE), the mean absolute error was 0.41 eV (46% of the mean size) in rev-vdW-DF2, 0.50 (55%) in r²SCAN+rVV10, 0.35 (39%) in optB88-vdW and 0.16 (18%) in RPBE. On average rev-vdW-DF2 put the 7 from the gas 0.56 eV (77%) too low, the 5 splittings on the surface 0.29 eV (31%) too low and the 3 recombinations 0.28 eV (22%) too high. In rev-vdW-DF2, 29 differences between them of over 0.2 eV (0.87 on average) were 58% off, and 86% had the right sign. So rev-vdW-DF2 missed our pass mark (0.2 eV and 25%, with differences under 50% off and 85% right in sign). RPBE met it. Trends between faces are barely tested. No measured case had a halogen, a precursor or a large ligand, or was on Mo or a silicide.", "A random 162 steps were searched again on PET-MAD alone, about three times as hard and from another seed. In rev-vdW-DF2 its top was over 0.1 eV lower (about 14% of a typical barrier) in 24, and that much higher in 11. Only 10 of the lower ones were converged saddles that lead to the products, and those were at most 0.5 eV lower.", "As a test of the program alone, VASP made r²SCAN+rVV10 single points on the same structures for 1099 steps of smaller fragments without spin. Its barriers differed from our DFT code's by a mean 0.004 eV (0.6% of their mean size), and by at most 0.03."], "outcome": "The top is a saddle that was converged on DFT's forces, with a negative curvature along its mode. DFT relaxations from its two sides gave the structures before and after it. Those could stop at 0.05 eV/Å, so either may be a shelf and no true minimum.", "top_above_the_reactants_eV": {"rev-vdW-DF2": 0.42, "r²SCAN+rVV10": 0.43, "optB88-vdW": 0.46, "RPBE": 0.47, "range": "0.05 eV, 11% of their mean size (0.04 eV without RPBE)"}, "reaction_energy_eV": {"rev-vdW-DF2": -0.54, "r²SCAN+rVV10": -0.71, "optB88-vdW": -0.47, "RPBE": -0.51, "range": "0.24 eV, 43% of their mean size (0.24 eV without RPBE)", "signs": "agree"}, "rates": {"about": "By transition-state theory, at kT/h over the highest in free energy of the top and the two sides, with no tunnelling, diffusion or count of equivalent paths. Where two fragments meet, a constant is per site, and is to be multiplied by both coverages. The adsorbate's atoms vibrate harmonically on a rigid slab, with imaginary modes and those under 50 cm⁻¹ raised to that, which understates the entropy of what is loosely bound.", "°C": [200, 300, 400], "forward": {"rev-vdW-DF2_zero_point_change_to_the_top_eV": -0.12, "rev-vdW-DF2_prefactor_over_the_top_at_300_°C_per_s": "7.4e+12", "log10_rate_constant_per_s": {"rev-vdW-DF2": [9.7, 10.3, 10.7], "r²SCAN+rVV10": [9.6, 10.2, 10.6], "optB88-vdW": [9.2, 9.9, 10.4], "RPBE": [9.2, 9.9, 10.4], "range": [0.5, 0.4, 0.3], "range_without_RPBE": [0.5, 0.4, 0.3]}}, "backward": {"rev-vdW-DF2_zero_point_change_to_the_top_eV": 0.01, "rev-vdW-DF2_prefactor_over_the_top_at_300_°C_per_s": "9.9e+12", "log10_rate_constant_per_s": {"rev-vdW-DF2": [2.6, 4.5, 5.8], "r²SCAN+rVV10": [0.8, 3.0, 4.5], "optB88-vdW": [3.0, 4.8, 6.1], "RPBE": [2.4, 4.3, 5.6], "range": [2.2, 1.8, 1.6], "range_without_RPBE": [2.2, 1.8, 1.6]}}}, "in_rev-vdW-DF2": {"apart": {"CH2CHO*": "C to 2 W; H to 1 W; C to 1 W; O to 2 W", "CHCHO*": "C to 3 W; C to 2 W; O to 2 W", "H*": "H to 3 W"}, "along_the_path": {"before": {"eV_against_the_top_on_the_structures_mesh": -0.42, "parting_C1–H2_Å": 1.14, "bonded": "C to 2 W; H to 1 W; C to 1 W; O to 2 W"}, "top": {"eV_against_the_top_on_the_structures_mesh": 0.0, "parting_C1–H2_Å": 1.53, "bonded": "C to 2 W; H to 1 W; C to 1 W; O to 2 W"}, "after": {"eV_against_the_top_on_the_structures_mesh": -0.81, "parting_C1–H2_Å": 2.65, "bonded": "C to 2 W; H to 3 W; C to 1 W; O to 2 W"}}, "at_the_top": {"bonds_to_the_slab_Å": {"C1–W(s)": [2.21, 2.32], "H2–W(s)": [1.86], "C4–W(s)": [2.34], "O6–W(s)": [2.12, 2.17]}, "own_bonds_Å": {"C1–H3": 1.1, "C1–C4": 1.42, "C4–H5": 1.09, "C4–O6": 1.41}, "bader_charge_e": -1.29, "bader_charges_e": {"C1": -0.46, "H2": -0.14, "H3": 0.06, "C4": 0.28, "H5": 0.07, "O6": -1.1}, "work_function_eV": {"clean": 5.02, "with_it": 4.65}, "d_band_centre_of_the_bonded_atoms_when_clean_eV": 0.0, "largest_move_of_a_slab_atom_Å": 0.1, "wavenumbers_cm-1": "1082i 138 233 303 319 412 511 620 711 774 853 906 1095 1202 1309 1531 2999 3070", "structure_Å": "C1 0.00 0.00 1.82; H2 -0.59 -1.39 1.56; H3 0.81 0.14 2.55; C4 -1.20 0.71 2.07; H5 -1.33 1.38 2.93; O6 -2.42 0.15 1.64; W(s) 0.55 -1.25 0.09; W(s) -0.32 1.42 0.02; W(s) -2.25 -1.30 0.04; W(s) -3.17 1.33 0.06"}}, "run_times": ["a search for a fragment's poses with the learned potential PET-MAD (70 atoms): 194 s on 16 vCPUs (Intel Xeon).", "a search for a step's saddles with the learned potential PET-MAD (70 atoms): 313 s on 16 vCPUs (Intel Xeon).", "rev-vdW-DF2 search for a saddle and its ends in our DFT code, with the learned potential PET-MAD choosing the steps (70 atoms): 699 s on 16 vCPUs (AMD EPYC).", "rev-vdW-DF2 relaxation of a slab in our DFT code (64 atoms): 78 s on 16 vCPUs (Intel Xeon).", "rev-vdW-DF2 single point on a slab in our DFT code, with a search for lower electronic states, 3 runs (64 to 70 atoms): 35 to 337 s each on 16 vCPUs (AMD EPYC).", "r²SCAN+rVV10 single point on a slab in our DFT code, with a search for lower electronic states, 2 runs (64 to 70 atoms): 147 to 196 s each on 16 vCPUs (Intel Xeon).", "optB88-vdW single point on a slab in our DFT code, with a search for lower electronic states, 2 runs (64 to 70 atoms): 56 to 75 s each on 16 vCPUs (AMD EPYC).", "RPBE single point on a slab in our DFT code, with a search for lower electronic states, 2 runs (64 to 70 atoms): 36 to 135 s each on 16 vCPUs (AMD EPYC, Intel Xeon).", "searches for saddles and their ends with a learned potential, and not DFT (70 atoms): 11 s on one shared H100.", "rev-vdW-DF2 force constants of an adsorbate by finite differences in our DFT code (70 atoms): 1,394 s on 16 vCPUs (Intel Xeon)."]}